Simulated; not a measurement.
{"formula": "MgMn2FeC", "space_group": "P4/mmm", "property": "magnetic moments under pressure", "method": {"name": "r²SCAN, from cells of slightly less and more volume with the shape and atoms relaxed, at 0 K", "program": "dft", "known_error": "In our tests of r²SCAN on three strongly magnetic metals, the net moment's fall with pressure was within 12% of the measured one in two of them, but three times too small in YFe₂, and in 29 crystals whose d ln m/d ln V was 1 or more, another meta-GGA found no magnetic order in half, and typically differed by a factor of two in the rest."}, "notes": ["r²SCAN can give V, Cr or Mn moments that are too large, or that the real metal lacks, and may then make it far too soft. In one test, on ten metals in which a third or more of the atoms were of those elements and had at least 1 μB, three bulk moduli were 24 to 43% below the measured ones, and the rest within 18%.", "The remaining notes are on the crystal's structure and ground state.", "r²SCAN puts the magnetic metals Cr, Fe and Co too low in energy beside many of their compounds, so one that has been made can seem unstable, most of all where that element is among its competing phases.", "A non-collinear magnetic order, of which none was calculated, may be lower.", "r²SCAN can give a metal moments that are too large, or that the real one lacks, and can choose the wrong order.", "r²SCAN's large moments on Mn made several metals' volumes over 5% too large in our tests."], "caution": "The crystal's structure or ground state is in some doubt; see the notes after the results.", "values": {"log_moment_slope_with_log_volume": 1.14, "hydrostatic_bulk_modulus_GPa": 98.4}, "structure": {"cell": {"a": 4.051, "c": 3.861}, "sites": [["Mg", "1a", 0, 0, 0], ["Mn", "2e", 0, 0.5, 0.5], ["Fe", "1c", 0.5, 0.5, 0], ["C", "1d", 0.5, 0.5, 0.5]], "relaxed_in": "r²SCAN", "starting_structure": "a calculated one from the Alexandria database"}, "ground_state": {"method": "r²SCAN", "program": "dft", "energy_above_hull_meV_per_atom": 53, "magnetic_order": "antiferromagnetic"}, "notes_on_the_results": {"notes": ["With 2% less and more volume (steps of 0.02 in ln V), and the shape and atoms relaxed, in the same magnetic order, the pressure changes by +2.10 and −1.83 GPa, which is a bulk modulus of 98.4 GPa. Each 1% of volume changes a by 0.30% and c by 0.41%.", "The integral of the spin density's size, which is 1.99 μB per atom, changes by −2.26% when squeezed and by +2.31% when stretched, so d ln m/d ln V is 1.14.", "The remaining notes are on the crystal's structure and ground state.", "In its magnetic order, a distortion strains the crystal by up to 0.9% and shifts atoms by up to 0.05 Å, which is averaged out in the structure that is given."]}, "run_times": {"this_property": ["r²SCAN relaxation in a fixed cell, 7 runs (20 atoms, 405 k-points, spin-polarised): from 95 s (1 step) to 2.9 min (5 steps) on 16 vCPUs (Intel Xeon), summing to 15 min."]}}